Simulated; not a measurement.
{"formula": "BaCdSbCl", "space_group": "P4/nmm", "property": "effective masses", "method": {"name": "r²SCAN+rVV10 without spin–orbit coupling or phonons, as the bare bands' conductivity masses, averaged over each edge's carriers at 300 K", "program": "The DFT code and BoltzTraP2 26.3.1"}, "notes": ["A carrier's mass is the harmonic mean over directions.", "The distance to the next band is the least at one k-point, among the states within 0.1 eV of the edge.", "Spin–orbit coupling on its heavy atoms can change the masses markedly.", "Spin–orbit coupling splits a degenerate valence top, and can make the holes' density-of-states mass lighter.", "The remaining notes are on the crystal's structure and ground state.", "With spin–orbit coupling a gap in r²SCAN+rVV10 is usually too narrow, so it needn't be nearer the real one than the gap without."], "caution": "Some of these results are doubtful; see the notes after them.", "values": {"electron_mass_mₑ": 0.19, "electron_masses_by_direction_mₑ": {"in the ab plane": 0.13, "along c": 1.9}, "electron_density_of_states_mass_mₑ": 0.29, "effective_density_of_conduction_states_at_300_K_per_cm3": 4e+18, "conduction_bottom_at": "Γ", "distance_to_the_next_conduction_band_eV": 1.52, "hole_mass_mₑ": 0.46, "hole_masses_by_direction_mₑ": {"in the ab plane": 0.32, "along c": 4.7}, "hole_density_of_states_mass_mₑ": 1.5, "effective_density_of_valence_states_at_300_K_per_cm3": 4.4e+19, "valence_top_at": "Γ", "distance_to_the_next_valence_band_eV": 0.0}, "structure": {"origin_choice": 2, "cell": {"a": 4.775, "c": 10.46}, "sites": [["Ba", "2c", 0.25, 0.25, 0.316], ["Cd", "2a", 0.75, 0.25, 0], ["Sb", "2c", 0.25, 0.25, 0.8318], ["Cl", "2b", 0.75, 0.25, 0.5]], "relaxed_in": "r²SCAN+rVV10", "starting_structure": "a calculated one from the Alexandria database"}, "ground_state": {"method": "r²SCAN+rVV10", "program": "dft", "energy_above_hull_meV_per_atom": 15, "magnetic_order": "none"}, "notes_on_the_results": {"notes": ["Two bands meet at the valence top, to within 5 meV.", "Spin–orbit coupling may invert these bands, which would make these masses false.", "The remaining notes are on the crystal's structure and ground state.", "In r²SCAN+rVV10, a gap as narrow as this crystal's is often half the real one, or less."], "on_the_method": {"known_error": "Spin–orbit coupling takes much of this crystal's gap, so these masses can be far off, which our tests don't cover."}}, "run_times": {"this_property": ["r²SCAN+rVV10 single point with band energies (8 atoms, 100 k-points, bands at 32 k-points): 17 s on 4 vCPUs (Intel Xeon).", "r²SCAN+rVV10 single point with band energies, 5 runs (8 atoms, 100 k-points): from 10 s (bands at 184 k-points) to 18 s (bands at 320 k-points) on 16 vCPUs (Intel Xeon), summing to 67 s.", "BoltzTraP2, band interpolation and Boltzmann transport (8 atoms, 4 bands, 515 irreducible k-points): 10 s on 4 vCPUs (AMD EPYC).", "Together these used 20 vCPU-minutes."]}}